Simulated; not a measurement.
{"formula": "LiMnFeF6", "space_group": "P321", "property": "band gap", "method": {"name": "HSE06, without phonons or spin–orbit coupling", "program": "dft", "known_error": "In our tests on 44 magnetic insulators of 3d metals, HSE06 missed the measured gap, mostly an edge of absorption, by 0.7 eV on average, and was usually too wide."}, "notes": ["The least direct gap is taken within one spin.", "HSE06's band edges were sought on its k-mesh, at points where the ground state's bands lie at or near their edges, and where its own levels pointed to a narrower gap. So a place that symmetry doesn't fix is usually taken from those bands, and is only rough.", "Excitations within a partly filled d shell can absorb light far below this gap.", "Coordinates of k are in the reciprocal axes of the conventional cell.", "The remaining notes are on the crystal's structure and ground state.", "r²SCAN+U can choose the wrong magnetic order, or give one to a crystal that really has none."], "values": {"band_gap_eV": 3.01, "gap_type": "indirect, but nearly direct", "valence_top_at": "near k = (0, 0.01, 0.15)", "conduction_bottom_at": "near k = (0, 0, 0.36)", "least_direct_gap_eV": 3.02, "least_direct_gap_at": "near k = (0, 0, 0.18)", "sizes_of_the_largest_moments_within_atomic_spheres_μB": {"Mn": 4.23, "Fe": 4.1}}, "structure": {"cell": {"a": 8.654, "c": 4.657}, "sites": [["Li", "1a", 0, 0, 0], ["Li", "2d", "1/3", "2/3", 0.4955], ["Mn", "3e", 0.6453, 0, 0], ["Fe", "3f", 0.3119, 0, 0.5], ["F", "6g", 0.1101, 0.221, 0.2409], ["F", "6g", 0.1092, 0.5331, 0.2703], ["F", "6g", 0.2176, 0.4389, 0.7246]], "relaxed_in": "r²SCAN+U (U = 1.7 eV on Mn and 2.5 eV on Fe)", "starting_structure": "a calculated one from the Materials Project"}, "ground_state": {"method": "r²SCAN+U", "program": "dft", "energy_above_hull_meV_per_atom": 0, "band_gap_eV": 1.98, "magnetic_order": "ferrimagnetic"}, "notes_on_the_results": {"notes": ["At their nearest, the two edges' k-points lie 0.28 Å⁻¹ apart.", "Both edges belong to the spin of the positive moments."]}, "run_times": {"this_property": ["HSE06 single point with band energies (27 atoms, 36 k-points, bands at 5 k-points, spin-polarised): 2.1 min on 16 vCPUs (AMD EPYC)."]}}